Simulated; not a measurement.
{"formula": "Sc6SnSe5", "space_group": "C2/m", "property": "relaxed structure and formation energy", "method": {"name": "r²SCAN", "program": "dft", "known_error": "On compounds other than oxides and halides in our tests, it missed measured formation enthalpies by 0.06 eV per atom and volumes by 1.6% on average. Its competing phases and elements may have used any of our builds. Put on one zero, their energies agreed within 0.13 meV per atom in nine of ten, but about one magnetic run in fifty ended in another state."}, "notes": ["A learned potential took the relaxation's first steps, and DFT finished it. No distortion of lower symmetry was looked for, except any that an order of spins or orbitals brings, so the crystal may be unstable against one.", "The values with spin–orbit coupling rest on a further run, with no atom moved. All the others leave it out.", "The hull is built from a list of measured and predicted phases of these elements, in the same method. Most of those were relaxed by a learned potential and then loosely by DFT, which in a few left the potential's cell as it was.", "In our tests the cohesive energies of 22 transition metals missed by 0.4 eV per atom on average, and a compound carries its elements' errors in proportion.", "The states at the Fermi level are averaged over about 0.1 eV.", "A label such as Sc1 counts that element's sites, in the structure's order.", "Our list of phases has no other structure of this formula, so none was compared."], "values": {"formation_energy_eV_per_atom": -1.617, "energy_above_hull_meV_per_atom": 47, "cohesive_energy_eV_per_atom": 4.96, "band_gap_eV": 0.0, "states_at_fermi_level_per_eV_per_atom": 0.52, "unenhanced_sommerfeld_coefficient_mJ_per_K2_per_mol_of_atoms": 1.22, "density_g_per_cm3": 5.1, "volume_Å3_per_atom": 21.24, "magnetic_order": "none", "formation_energy_with_spin_orbit_eV_per_atom": -1.617, "band_gap_with_spin_orbit_eV": 0.0, "states_at_fermi_level_with_spin_orbit_per_eV_per_atom": 0.52, "dimensions_of_bonding": 3, "is_polar": false, "nearest_neighbours_Å": {"Sc–Se": 2.73, "Sc–Sn": 2.81}, "neighbours": {"Sc1": "5 Se (1 at 2.73 and 4 at 2.77 Å) and 1 Sn at 2.81 Å", "Sc2": "5 Se (1 at 2.74 and 4 at 2.77 Å) and 1 Sn at 2.81 Å", "Sn": "6 Sc at 2.81 Å [octahedron]", "Se1": "6 Sc (2 at 2.73 and 4 at 2.77 Å)", "Se2": "6 Sc at 2.77 Å", "Se3": "6 Sc (2 at 2.74 and 4 at 2.77 Å)"}, "shortest_distances_of_other_pairs_Å": {"Sc–Sc": 3.85}, "lowest_mixture_of_other_formulas": [{"formula": "ScSe", "space_group": "P6_3/mmc", "share_of_atoms": 0.444, "formation_energy_eV_per_atom": -1.836, "structure_is_by_analogy": true}, {"formula": "Sc5Se6", "space_group": "C2/m", "share_of_atoms": 0.306, "formation_energy_eV_per_atom": -1.941, "structure_is_from": "Alexandria"}, {"formula": "Sc5Sn3Se", "space_group": "P6_3/mcm", "share_of_atoms": 0.25, "formation_energy_eV_per_atom": -1.023, "structure_is_by_analogy": true}], "energy_above_that_mixture_meV_per_atom": 47}, "structure": {"cell": {"a": 6.782, "b": 11.744, "c": 6.785, "beta": 109.39}, "sites": [["Sc", "4i", 0.2549, 0, 0.7479], ["Sc", "8j", 0.2461, 0.3307, 0.7458], ["Sn", "2a", 0, 0, 0], ["Se", "2d", 0, 0.5, 0.5], ["Se", "4g", 0, 0.333, 0], ["Se", "4h", 0, 0.1654, 0.5]], "relaxed_in": "r²SCAN", "before_relaxation": {"source": "a calculated one from the Alexandria database", "space_group": "C2/m", "cell": {"a": 6.795, "b": 11.754, "c": 6.81, "beta": 109.4}, "sites": [["Sc", "4i", 0.2569, 0, 0.7478], ["Sc", "8j", 0.2448, 0.33, 0.7437], ["Sn", "2a", 0, 0, 0], ["Se", "2d", 0, 0.5, 0.5], ["Se", "4g", 0, 0.3324, 0], ["Se", "4h", 0, 0.1641, 0.5]]}}, "notes_on_the_results": {"notes": ["Through its 5 Se, each Sc shares edges with 8 Sc, and corners with 9 Sc (Sc–Se–Sc 92 to 180°). That count leaves out Sn.", "The formation energy is relative to hcp Sc (ferromagnetic in r²SCAN, unlike the real metal; the moments lower that metal by about 40 meV per Sc atom), grey Sn and trigonal Se.", "The ScSe in the mixture lies 33 meV per atom below a measured form, which is in space group Fm-3m (COD 1537916).", "No lower state came from starting with parallel or opposed spins."]}, "run_times": {"relaxation_and_ground_state": ["The learned potential PET-MAD, first guess at the structure, which DFT may not use (12 atoms): 11 s on 4 vCPUs (AMD EPYC).", "r²SCAN single point, 3 runs (12 atoms): from 10 s (160 k-points, light settings) to 20 s (135 k-points, light settings) on 4 vCPUs (AMD EPYC), summing to 46 s.", "r²SCAN single point, 9 runs: from 6 s to 27 s (both of those: 12 atoms, 135 k-points, spin-polarised, light settings) on 16 vCPUs (AMD EPYC), summing to 2.2 min.", "r²SCAN relaxation (12 atoms, 180 k-points, 4 steps): 12 s on 16 vCPUs (AMD EPYC).", "r²SCAN single point with band energies (12 atoms, 192 k-points, bands at 222 k-points): 21 s on 16 vCPUs (AMD EPYC).", "r²SCAN single point with density of states (12 atoms, 84 k-points, 672-point k-mesh for the density of states): 20 s on 16 vCPUs (AMD EPYC).", "r²SCAN+SOC single point with density of states (12 atoms, 84 k-points, 672-point k-mesh for the density of states): 53 s on 16 vCPUs (AMD EPYC).", "Together these used 67 vCPU-minutes."]}}